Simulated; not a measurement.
{"formula": "BaRuO3", "space_group": "Pm-3m", "property": "lattice thermal conductivity", "of": {"temperature_K": 600}, "method": {"name": "the phonons' Boltzmann equation with three-phonon, four-phonon and isotope scattering but none by electrons or spins, and wave-like tunnelling between branches, on forces from r²SCAN", "program": "The DFT code, phono3py 4.13 and FourPhonon 1.3, with our own scripts for the force constants", "known_error": "In our test on six metals, against the lattice's part in published calculations that have the electrons' scattering, three came within 15% and three were about 2 to 4 times too high, and four carbides and nitrides that we checked for their high values were 4 to 9 times too high."}, "notes": ["The crystal is taken as perfectly ordered, and any mixing of its elements on one kind of site, as in a solid solution, would usually lower the conductivity, and greatly if their masses differ widely.", "The conductivity is a mean over directions, for the perfect lattice as it is at 0 K, whether or not that survives to this temperature.", "The force constants were fitted to the forces in 24 randomly displaced supercells, without the long-range forces of Born charges, which need a gap.", "In r²SCAN the crystal has no gap, or one of under 0.1 eV. Heat that electrons carry, which is most of a good metal's, is left out, and so is their scattering of phonons. In our test, InAs, InSb and black phosphorus, whose calculated gaps are under 0.1 eV, came within 13% of their measured conductivities. Cu, TiC and θ-TaN came within 15% of the lattice's part in published calculations that have that scattering, but W was 4 times as high. Al was about 2 to 3.5 times as high as published even without it. TiN, HfN, TaC and NbC, which were checked for their high values, were 4 to 9 times as high as published lattice parts.", "The strongest bonds set the cubic forces' share, which says little of a loosely held atom.", "The carriers' medians are weighted by the heat that each mode carries, and that of the free path needn't be the product of the other two. These medians follow whichever modes still carry the heat, so more scattering can raise them.", "Branches are counted from the lowest at each wavevector.", "The phonons' mesh has 2,197 wavevectors, and a listed mode's share of the heat is that of all its equivalent wavevectors together. The modes nearest Γ also stand for the longer waves that the mesh misses, so their shares, and those of the lowest frequencies, depend on the mesh. The four-phonon rates are sampled at random, so the lifetime and share of a mode that is scattered mostly that way can be far off.", "Tunnelling between branches is in the conductivity, and is left out of the shares of the heat and of the medians.", "The heat capacity and the diffusivity too are the vibrations' alone.", "The supercells' electrons are smeared by 0.2 eV, which weakens any anomaly that comes from the Fermi surface.", "Wavevectors q are in the reciprocal axes of the conventional cell.", "The remaining notes are on the crystal's structure and ground state.", "Without a U, r²SCAN can turn an insulating oxide or halide with moments into a metal.", "r²SCAN can give a metal moments that are too large, or that the real one lacks, and can choose the wrong order."], "caution": "Some of these results are doubtful; see the notes after them.", "structure": {"cell": {"a": 4.02}, "sites": [["Ba", "1a", 0, 0, 0], ["Ru", "1b", 0.5, 0.5, 0.5], ["O", "3c", 0, 0.5, 0.5]], "relaxed_in": "r²SCAN", "starting_structure": "a calculated one from the Open Quantum Materials Database"}, "values": {"conductivity_W_per_m_K": 3.5, "isotopically_pure_conductivity_W_per_m_K": 3.6, "conductivity_in_100_nm_grains_W_per_m_K": 3.0, "frequency_below_which_heat_is_carried_in_100_nm_grains_cm-1": {"50%": 114, "90%": 317}, "percent_of_heat_by_the_lowest_three_branches_in_100_nm_grains": 52, "lattice_thermal_diffusivity_mm2_per_s": 1.2, "isochoric_heat_capacity_MJ_per_m3_K": 3.05, "heat_carriers": {"median_free_path_nm": 5.6, "median_speed_km_per_s": 3.2, "median_lifetime_ps": 2.5, "percent_of_heat_capacity_that_carries_half_the_heat": 2.1}, "frequency_below_which_heat_is_carried_cm-1": {"50%": 91, "90%": 283}, "percent_of_heat_by_frequency_cm-1": {"0 to 50": 21, "50 to 100": 32, "100 to 150": 7, "150 to 200": 20, "200 to 250": 7, "250 to 300": 3, "300 to 350": 2, "350 to 400": 1, "400 to 450": 0, "450 to 500": 2, "over 500": 4}, "percent_of_heat_by_branch": {"1": 17, "2": 17, "3": 25, "4": 6, "5": 10, "6": 8, "7 to 15": 16}, "modes_that_carry_the_most_heat": [{"branch": 3, "at": "q = (1/13, 1/13, 0)", "equivalent_wavevectors": 12, "frequency_cm-1": 56, "speed_km_per_s": 5.9, "lifetime_ps": 13, "percent_of_heat": 7.7}, {"branch": 3, "at": "q = (1/13, 0, 0)", "equivalent_wavevectors": 6, "frequency_cm-1": 41, "speed_km_per_s": 6.1, "lifetime_ps": 10, "percent_of_heat": 3.8}, {"branch": 1, "at": "q = (1/13, 0, 0)", "equivalent_wavevectors": 6, "frequency_cm-1": 23, "speed_km_per_s": 3.5, "lifetime_ps": 27, "percent_of_heat": 3.3}, {"branch": 2, "at": "q = (1/13, 0, 0)", "equivalent_wavevectors": 6, "frequency_cm-1": 23, "speed_km_per_s": 3.5, "lifetime_ps": 27, "percent_of_heat": 3.3}, {"branch": 1, "at": "q = (1/13, 1/13, 0)", "equivalent_wavevectors": 12, "frequency_cm-1": 32, "speed_km_per_s": 3.5, "lifetime_ps": 16, "percent_of_heat": 3.3}, {"branch": 3, "at": "q = (2/13, 1/13, 0)", "equivalent_wavevectors": 24, "frequency_cm-1": 84, "speed_km_per_s": 4.8, "lifetime_ps": 5.2, "percent_of_heat": 3.2}, {"branch": 3, "at": "q = (1/13, 1/13, 1/13)", "equivalent_wavevectors": 8, "frequency_cm-1": 68, "speed_km_per_s": 5.6, "lifetime_ps": 8.3, "percent_of_heat": 2.7}, {"branch": 1, "at": "q = (2/13, 1/13, 0)", "equivalent_wavevectors": 24, "frequency_cm-1": 50, "speed_km_per_s": 3.2, "lifetime_ps": 8.0, "percent_of_heat": 2.3}], "heat_capacity_weighted_anharmonic_linewidth_percent_of_frequency": 6.8, "cubic_forces_at_classical_thermal_displacements_percent_of_harmonic": 28, "four_phonon_percent_of_heat_carrying_phonons_scattering": 16, "tunnelling_percent_of_conductivity": 10}, "ground_state": {"method": "r²SCAN", "program": "dft", "energy_above_hull_meV_per_atom": 32, "magnetic_order": "ferromagnetic"}, "notes_on_the_results": {"notes": ["The forces are those of the ferromagnetic state that was calculated, at 0 K. Its spins then have less symmetry than the crystal, so the fit averages the force constants over their domains, and misses the harmonic forces by 2.6%. Heat that the spins carry is left out, and so is their scattering of phonons. That scattering would lower the lattice's part, above all where the spins are disordered.", "The conductivity would be 21% higher without four-phonon scattering, and 1% lower in the relaxation-time approximation.", "Our own correction for the longest sound waves, which phono3py's mesh samples poorly, gives 9% of the conductivity.", "The grains' walls are taken to scatter every phonon. The conductivity in grains includes 0.35 W/(m K) of tunnelling, which was calculated again with the walls' scattering added to the modes' widths.", "Tunnelling isn't calculated again for the mean values without four-phonon scattering and with one isotope of each element, but is held at 0.35 W/(m K).", "By the fitted force constants, the lowest optical mode at Γ is 146 cm⁻¹, with 51% of its kinetic energy on Ba and 40% on Ru; and the lowest mode of the waves that double the cell, at X, is 100 cm⁻¹, moving the atoms mostly across the wavevector, with 99% of its kinetic energy on Ba. A mode can be low because its atoms are heavy, so these shares needn't show which atom is held most loosely.", "At 600 K its phonons are strongly damped. Heat then also shifts their frequencies, which is left out, and can change the value by a third or more.", "A separate calculation of its harmonic spectrum, by frozen waves, found no imaginary mode at its own wavevectors.", "The remaining notes are on the crystal's structure and ground state.", "The crystal's relaxation began in space group Pnma with 20 atoms in the primitive cell, and ended within 0.03 Å of the higher symmetry of space group Pm-3m.", "The crystal lies 32 meV per atom above another structure of this formula, one from the Materials Project in space group P6_3/mmc.", "The ground state leaves out spin–orbit coupling, which is strong on Ru, and can change or remove the moments, and with them the order and any gap."]}, "run_times": {"this_property": ["Drawing of randomly displaced supercells: 1 s on 4 vCPUs (Intel Xeon).", "r²SCAN single point, 28 runs (spin-polarised): from 69 s (60 atoms, 30 k-points) to 5.3 min (100 atoms, 18 k-points) on 16 vCPUs, summing to 64 min.", "phono3py and FourPhonon, phonon Boltzmann transport with three-phonon scattering and randomly sampled four-phonon processes, after a fit of force constants to given forces (5 atoms, 2,197 three-phonon q-points): 56 s on 16 vCPUs (AMD EPYC).", "Together these used 17 vCPU-hours."]}}